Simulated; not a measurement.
{"formula": "RhSeF", "space_group": "C2/m", "property": "infrared spectrum", "method": {"name": "r²SCAN+rVV10, from the harmonic vibrations at Γ and the Born charges, with the response to a field in r²SCAN", "program": "dft", "known_error": "In our tests of r²SCAN on 200 measured infrared and Raman lines of 41 crystals, half of the frequencies were within 1.6% and nine in ten within 7%, soft ones worst, but no intensity was compared with a measurement."}, "notes": ["By symmetry, the optical modes are 6Ag + 3Bg, seen in Raman spectra alone; and 2Au + 4Bu, seen in infrared spectra alone.", "Only a few kinds of bond are examined in naming a mode's motion, so it may also stretch others.", "The lines are at their harmonic, transverse frequencies. Stability away from Γ wasn't calculated. Intensities are areas, averaged over directions and for a mole of the formula as it's written. A relative one has the largest as 100, and is null where symmetry forbids the line. Brackets give the direction of the field that is absorbed. Only the main shares of the kinetic energy are given."], "caution": "Some of these results are doubtful; see the notes after them.", "values": {"infrared_active_lines": 6, "strongest_line_cm-1": 330, "its_intensity_km_per_mol": 324, "total_intensity_km_per_mol": 884, "highest_polar_longitudinal_frequency_cm-1": 407, "lines": [{"frequency_cm-1": 103, "symmetry": "Ag", "relative_intensity": null, "raman_active": true, "kinetic_energy": "Rh 56%, Se 38%"}, {"frequency_cm-1": 139, "symmetry": "Bg", "relative_intensity": null, "raman_active": true, "kinetic_energy": "Se 50%, Rh 48%"}, {"frequency_cm-1": 208, "symmetry": "Ag", "relative_intensity": null, "raman_active": true, "kinetic_energy": "Se 78%, Rh 21%"}, {"frequency_cm-1": 218, "symmetry": "Au (∥ b)", "relative_intensity": 94, "raman_active": false, "kinetic_energy": "F 71%, Se 28%", "motion": "stretches Rh–F"}, {"frequency_cm-1": 221, "symmetry": "Bu (⊥ b)", "relative_intensity": 7, "raman_active": false, "kinetic_energy": "Se 53%, F 32%, Rh 16%"}, {"frequency_cm-1": 236, "symmetry": "Bg", "relative_intensity": null, "raman_active": true, "kinetic_energy": "F 65%, Se 24%"}, {"frequency_cm-1": 240, "symmetry": "Ag", "relative_intensity": null, "raman_active": true, "kinetic_energy": "Se 42%, Rh 35%, F 23%"}, {"frequency_cm-1": 272, "symmetry": "Ag", "relative_intensity": null, "raman_active": true, "kinetic_energy": "F 55%, Rh 24%, Se 22%"}, {"frequency_cm-1": 274, "symmetry": "Bg", "relative_intensity": null, "raman_active": true, "kinetic_energy": "Rh 42%, F 33%, Se 26%", "motion": "stretches Rh–F"}, {"frequency_cm-1": 277, "symmetry": "Bu (⊥ b)", "relative_intensity": 50, "raman_active": false, "kinetic_energy": "F 53%, Se 41%"}, {"frequency_cm-1": 280, "symmetry": "Au (∥ b)", "relative_intensity": 14, "raman_active": false, "kinetic_energy": "Rh 48%, Se 33%, F 19%", "motion": "stretches Rh–F"}, {"frequency_cm-1": 310, "symmetry": "Ag", "relative_intensity": null, "raman_active": true, "kinetic_energy": "F 63%, Rh 25%", "motion": "stretches Rh–F"}, {"frequency_cm-1": 323, "symmetry": "Bu (⊥ b)", "relative_intensity": 9, "raman_active": false, "kinetic_energy": "F 52%, Rh 36%", "motion": "stretches Rh–F"}, {"frequency_cm-1": 329, "symmetry": "Ag", "relative_intensity": null, "raman_active": true, "kinetic_energy": "F 52%, Rh 40%", "motion": "stretches Rh–F"}, {"frequency_cm-1": 330, "symmetry": "Bu (⊥ b)", "relative_intensity": 100, "raman_active": false, "kinetic_energy": "F 45%, Rh 39%, Se 16%", "motion": "stretches Rh–F"}]}, "structure": {"cell": {"a": 11.767, "b": 3.403, "c": 6.071, "beta": 124.5}, "sites": [["Rh", "4i", 0.2513, 0, 0.2438], ["Se", "4i", 0.1229, 0, 0.4379], ["F", "4i", 0.3564, 0, 0.0433]], "relaxed_in": "r²SCAN+rVV10", "starting_structure": "a calculated one, made by putting other elements into a structure from the Materials Project or the Crystallography Open Database and relaxing it with the learned potential PET-OMat"}, "ground_state": {"method": "r²SCAN+rVV10", "program": "dft", "energy_above_hull_meV_per_atom": 27, "magnetic_order": "none"}, "notes_on_the_results": {"notes": ["The second strongest line, at 218 cm⁻¹, is 94% as strong as the strongest, so a small error could make them change places.", "The Born charges, as means over directions and each element's atoms, are 1.34 for Rh, 0.76 for Se and −2.09 for F. A line's dipole needn't follow from the mean Born charges, since their principal values run from 0.48 to 2.58 for Rh, from 0.25 to 1.52 for Se and from −2.85 to −0.97 for F.", "The remaining notes are on the crystal's structure and ground state.", "The crystal lies 27 meV per atom above another structure of this formula, one from OQMD in space group P3m1.", "In our tests on compounds of Rh, Ir, Pd, Pt or Au with oxygen or a halogen, so narrow a gap in r²SCAN+rVV10 was typically 45 to 65% narrower than HSE06's, which may itself be too wide."]}, "run_times": {"this_property": ["r²SCAN+rVV10 finite-difference Γ-point phonons with their ground state (6 atoms, 225 k-points): 29 s on 16 vCPUs (AMD EPYC).", "r²SCAN DFPT permittivity and Born charges with their ground state (6 atoms, 225 k-points, further k-points of its own for the field's response): 17 s on 16 vCPUs (AMD EPYC).", "Together these used 12 vCPU-minutes."]}}